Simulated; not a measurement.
{"material": "amorphous Al₅₅Si₃₇Ti₈ oxide", "family": "amorphous high-κ oxides", "design": {"base": "Al", "second": "Ti", "second_percent": 8, "third": "Si", "third_percent": 37, "fourth": null, "fourth_percent": 0, "nitrogen": 0}, "nominal_atomic_percent": {"Al": 20.18, "O": 63.3, "Si": 13.58, "Ti": 2.94}, "method": "One cell of this glass, which learned potentials quenched from the melt and DFT then relaxed. One cell's values scatter about the glass's. Springs kept the hot anions from pairing. So fast a quench leaves more disorder than a real glass has, and the composition may really crystallise or unmix. VASP then calculated the cells in r²SCAN+rVV10 at one k-point, without spin. A cell counts as relaxed if no force is over 0.15 eV/Å. A learned potential proposes how the ions follow a strain or a field, and directions in which it slides are pinned. That can leave one cell's modulus a fifth too high. The moduli are Voigt's averages, an upper bound. Neighbours are counted within 1.32 times the cation's usual distance to its three nearest anions, and their means are over the cations. The mean bond length averages each kind of bond's median. The formation energy is from the elements' crystals and molecules, whose runs had their own cutoff and k-meshes, with no correction. The electrons' responses are plain r²SCAN's. The spectrum is of independent electrons on a finer mesh, with the empty bands raised by HSE06's shift. Tauc's line is fitted where α is 30,000 to 100,000 per cm, and no gap is given where it ends well below the cells' lowest transitions. The index is at 633 nm, from ε∞ in a finite field, with that spectrum's dispersion.", "check_against_measurements": {"summary": "Against measurements on dense films and bulk glasses of oxides and oxynitrides, this method's mean error, and its root-mean-square error in a change, were: density 1% low and 5% (45 cases); Young's modulus 18% low and 21% (29 cases); index 1% high and 3% (34 cases); dielectric constant κ 3% low and 37% (76 cases); Tauc gap 13% low and 23% (31 cases, and 1 with no value). Over amorphous materials of all sorts, they were 1% high and 2% for 50 bond lengths, and 1% high and 13% for 53 coordination numbers. No formation energy or thermal conductivity was compared.", "properties": {"density": {"bar": "met", "least_change_taken_as_resolved": "12%"}, "Young's modulus": {"bar": "missed, with an error in a change of 21% (23% among films), against a bar of 11% and 64% for predicting no change", "least_change_taken_as_resolved": "26%"}, "refractive index": {"bar": "missed, with an error in a change of 4.1% among films, against a bar of 3.5% and 19% for predicting no change", "least_change_taken_as_resolved": "7%"}, "dielectric constant κ": {"bar": "missed, with an error in a change of 37% (45% among films), against a bar of 15% and 90% for predicting no change", "least_change_taken_as_resolved": "57%"}, "Tauc gap": {"bar": "missed, with an error in a change of 23%, against a bar of 9% and 39% for predicting no change", "least_change_taken_as_resolved": "26%"}, "mean bond length": {"bar": "missed, with an error in a change of 2.7% among films, against a bar of 2% and 22% for predicting no change", "least_change_taken_as_resolved": "4%"}, "mean coordination number": {"bar": "missed, with an error in a change of 13% (15% among films), against a bar of 10% and 69% for predicting no change", "least_change_taken_as_resolved": "17%"}}}, "atoms_in_the_cell": {"Al": 20, "O": 62, "Si": 13, "Ti": 3}, "density_g_per_cm3": 2.723, "youngs_modulus_gpa": 91.304, "mean_coordination": 4.306, "mean_bond_length_angstrom": 1.743, "formation_energy_ev_per_atom": -3.066, "static_dielectric_constant": 7.013, "refractive_index": 1.626, "tauc_gap_ev": 4.641, "bulk_modulus_gpa": 53.511, "shear_modulus_gpa": 37.554, "electronic_dielectric_constant": 2.595, "hse06_gap_between_levels_at_gamma_ev": 4.558, "failures": [], "structure_from_the_learned_potential": {"cubic_cell_side_angstrom": 10.796, "positions_angstrom": {"Al": [[0.39, 4.098, 4.561], [6.945, 4.43, 0.466], [3.375, 4.347, 3.867], [3.652, 0.232, 2.972], [8.864, 3.51, 2.744], [9.959, 9.794, 8.023], [8.527, 5.734, 4.837], [1.658, 6.046, 1.81], [5.081, 2.285, 1.829], [2.252, 3.068, 1.849], [4.488, 6.363, 0.214], [5.107, 8.779, 4.727], [6.68, 1.361, 4.164], [6.45, 4.106, 4.745], [3.662, 9.455, 8.673], [7.69, 10.039, 5.926], [0.344, 1.027, 2.453], [9.003, 10.534, 3.68], [8.842, 1.387, 6.878], [3.297, 8.671, 0.713]], "O": [[0.53, 0.415, 0.81], [10.666, 0.075, 9.162], [9.284, 6.915, 5.736], [4.558, 3.226, 7.855], [10.791, 2.656, 5.377], [5.072, 1.297, 3.367], [10.738, 6.323, 1.754], [5.78, 5.79, 1.394], [5.985, 2.63, 5.598], [4.118, 5.576, 7.221], [8.269, 10.517, 7.49], [2.868, 9.926, 7.225], [10.57, 5.121, 10.222], [10.669, 0.345, 4.028], [6.976, 9.753, 0.52], [7.015, 4.481, 9.514], [1.668, 3.77, 3.404], [5.276, 9.956, 9.165], [10.766, 8.869, 6.783], [2.886, 6.962, 0.868], [8.159, 0.913, 5.204], [2.92, 9.742, 1.986], [2.138, 1.303, 2.534], [3.72, 10.003, 4.571], [10.602, 2.503, 10.054], [7.369, 6.013, 3.547], [5.179, 7.902, 6.227], [4.939, 8.13, 0.192], [4.291, 1.054, 6.443], [3.54, 3.45, 5.361], [7.595, 0.512, 2.73], [7.393, 4.922, 5.99], [1.771, 4.523, 0.932], [4.225, 0.893, 1.112], [2.759, 9.78, 10.198], [2.221, 4.21, 8.719], [1.967, 0.843, 5.376], [4.386, 5.125, 9.85], [8.554, 2.91, 7.616], [6.31, 10.039, 4.923], [2.479, 6.155, 3.448], [2.248, 2.297, 0.128], [9.45, 8.522, 9.096], [7.355, 3.069, 3.607], [8.676, 6.081, 8.289], [9.324, 9.823, 2.083], [6.41, 2.931, 1.036], [3.643, 7.733, 8.447], [8.613, 4.58, 1.283], [5.112, 5.088, 3.971], [8.959, 9.24, 4.902], [3.896, 3.515, 2.31], [6.921, 7.865, 9.348], [2.781, 7.348, 5.822], [8.627, 6.759, 0.078], [8.778, 0.81, 0.201], [5.265, 7.717, 3.314], [10.12, 2.394, 2.374], [1.024, 5.416, 5.478], [9.59, 4.614, 3.968], [0.586, 7.852, 4.434], [10.422, 0.629, 6.716]], "Si": [[4.51, 2.638, 6.336], [3.937, 7.166, 6.968], [1.693, 6.713, 4.837], [10.291, 0.954, 10.402], [8.475, 7.326, 9.341], [8.13, 10.594, 1.288], [9.715, 5.727, 0.665], [3.799, 4.559, 8.451], [6.112, 9.016, 10.145], [10.173, 8.198, 5.494], [0.407, 1.134, 5.426], [5.873, 6.262, 3.028], [3.194, 10.791, 5.958]], "Ti": [[2.526, 0.537, 0.515], [1.061, 3.826, 10.082], [7.824, 4.534, 7.931]]}}, "structure_relaxed_by_dft": {"cubic_cell_side_angstrom": 10.756, "positions_angstrom": {"Al": [[0.379, 4.093, 4.593], [6.911, 4.401, 0.485], [3.354, 4.303, 3.862], [3.557, 0.229, 2.974], [8.829, 3.448, 2.73], [9.915, 9.756, 7.928], [8.489, 5.7, 4.796], [1.649, 6.03, 1.811], [5.028, 2.263, 1.829], [2.158, 3.018, 1.877], [4.497, 6.353, 0.213], [5.049, 8.767, 4.686], [6.577, 1.293, 4.176], [6.413, 4.04, 4.725], [3.706, 9.427, 8.661], [7.61, 9.939, 5.886], [0.204, 0.8, 2.373], [8.959, 10.641, 3.762], [8.755, 1.358, 6.861], [3.29, 8.638, 0.728]], "O": [[0.555, 0.451, 0.675], [10.582, 0.071, 9.078], [9.257, 6.895, 5.667], [4.573, 3.186, 7.864], [10.726, 2.692, 5.466], [4.978, 1.294, 3.379], [10.688, 6.324, 1.772], [5.77, 5.757, 1.386], [5.984, 2.562, 5.596], [4.223, 5.553, 7.197], [8.188, 10.438, 7.437], [2.852, 9.869, 7.237], [10.553, 5.147, 10.173], [10.661, 0.366, 4.098], [7.096, 9.661, 0.539], [6.981, 4.491, 9.501], [1.644, 3.718, 3.45], [5.308, 9.958, 9.177], [10.741, 8.855, 6.688], [2.89, 6.923, 0.867], [8.122, 0.89, 5.167], [2.861, 9.679, 1.999], [2.038, 1.244, 2.488], [3.645, 9.962, 4.571], [10.576, 2.545, 9.919], [7.362, 6.035, 3.503], [5.233, 7.909, 6.194], [4.952, 8.122, 0.229], [4.304, 1.009, 6.465], [3.561, 3.436, 5.373], [7.503, 0.455, 2.723], [7.36, 4.886, 5.937], [1.704, 4.486, 0.967], [4.198, 0.859, 1.121], [2.779, 9.741, 10.162], [2.233, 4.236, 8.636], [1.975, 0.917, 5.447], [4.383, 5.099, 9.833], [8.455, 2.866, 7.612], [6.231, 10.07, 4.876], [2.489, 6.1, 3.443], [2.273, 2.32, 0.098], [9.423, 8.466, 8.99], [7.305, 3.015, 3.579], [8.632, 6.035, 8.222], [9.509, 10.14, 2.114], [6.359, 2.898, 1.026], [3.722, 7.704, 8.427], [8.592, 4.54, 1.275], [5.101, 5.048, 3.941], [8.889, 9.201, 4.821], [3.827, 3.468, 2.306], [6.892, 7.819, 9.301], [2.836, 7.311, 5.802], [8.601, 6.744, 0.069], [8.732, 0.886, 0.139], [5.218, 7.691, 3.294], [10.026, 2.27, 2.371], [1.022, 5.423, 5.486], [9.549, 4.564, 3.946], [0.628, 7.837, 4.379], [10.34, 0.617, 6.709]], "Si": [[4.512, 2.594, 6.345], [4.007, 7.141, 6.944], [1.72, 6.695, 4.828], [10.248, 1.008, 10.277], [8.448, 7.279, 9.278], [8.149, 10.652, 1.281], [9.681, 5.707, 0.671], [3.826, 4.544, 8.422], [6.143, 8.986, 10.136], [10.14, 8.179, 5.405], [0.406, 1.174, 5.461], [5.854, 6.24, 3.015], [3.166, 10.748, 5.975]], "Ti": [[2.508, 0.562, 0.477], [1.085, 3.853, 10.017], [7.747, 4.499, 7.904]]}}, "run_times": ["melt and quench on the learned potential PET-MAD-S 1.6 (with VASP's single points, to correct its pressure), 6 runs (98 to 101 atoms): 2,735 to 3,035 s each on 4 vCPUs (Intel Xeon).", "r²SCAN+rVV10 relaxation in VASP, 6 runs (98 to 101 atoms): 186 to 714 s each on 16 vCPUs (AMD EPYC, Intel Xeon).", "r²SCAN response to a field in VASP, 4 runs (98 to 101 atoms): 686 to 3,001 s each on 16 vCPUs (AMD EPYC, Intel Xeon).", "r²SCAN+rVV10 force constants in VASP, 4 runs (98 to 101 atoms): 502 to 2,577 s each on 16 vCPUs (AMD EPYC, Intel Xeon).", "r²SCAN+rVV10 elastic constants in VASP, 6 runs (98 to 101 atoms): 934 to 1,396 s each on 16 vCPUs (AMD EPYC, Intel Xeon).", "HSE06 levels in VASP, 4 runs (98 to 101 atoms): 120 to 285 s each on 16 vCPUs (AMD EPYC, Intel Xeon).", "r²SCAN optical spectrum in VASP, 4 runs (98 to 101 atoms): 298 to 675 s each on 16 vCPUs (AMD EPYC, Intel Xeon)."]}